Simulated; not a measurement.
{"formula": "Ga4SnO7", "space_group": "Pmn2_1", "property": "electric field gradients and quadrupole couplings", "method": {"name": "r²SCAN", "program": "dft", "known_error": "In our tests on 74 crystals, 83 quadrupole couplings of various elements lay typically 10% from the measured ones, and within 25% four times in five, though small ones can be far off."}, "notes": ["The gradients are for atoms at rest. Vzz is the tensor's principal value of largest size. A coupling is the size of eQVzz/h, for the isotope's tabulated quadrupole moment Q (Stone, IAEA, INDC(NDS)-0833, 2021). A site's number counts its element's sites in the structure's order.", "Spin–orbit coupling is left out, which can move the gradients at and beside Sn. In our tests it moved some heavy elements' by next to nothing, and Bi's in Bi₂Se₃ by over half.", "The remaining notes are on the crystal's structure and ground state.", "The gap in r²SCAN is typically 20 to 30% too narrow, by our tests."], "caution": "Some of these results are doubtful; see the notes after them.", "values": {"sites": {"Ga1": {"Vzz_1e21_V_per_m2": -5.8, "asymmetry": 0.88, "Vzz_axis": "at 17° to its shortest bond (to O)", "isotope": "69Ga", "quadrupole_coupling_size_MHz": 24.0, "highest_NQR_line_MHz": 13.4}, "Ga2": {"Vzz_1e21_V_per_m2": -6.42, "asymmetry": 0.7, "Vzz_axis": "at 14° to its shortest bond (to O)", "isotope": "69Ga", "quadrupole_coupling_size_MHz": 26.5, "highest_NQR_line_MHz": 14.3}, "Sn": {"Vzz_1e21_V_per_m2": -19.8, "asymmetry": 0.03}, "O1": {"Vzz_1e21_V_per_m2": -9.55, "asymmetry": 0.01, "isotope": "17O", "quadrupole_coupling_size_MHz": 5.91, "highest_NQR_line_MHz": 1.77}, "O2": {"Vzz_1e21_V_per_m2": -9.38, "asymmetry": 0.1, "isotope": "17O", "quadrupole_coupling_size_MHz": 5.8, "highest_NQR_line_MHz": 1.74}, "O3": {"Vzz_1e21_V_per_m2": 7.84, "asymmetry": 0.79, "isotope": "17O", "quadrupole_coupling_size_MHz": 4.85, "highest_NQR_line_MHz": 1.33}, "O4": {"Vzz_1e21_V_per_m2": -8.94, "asymmetry": 0.16, "isotope": "17O", "quadrupole_coupling_size_MHz": 5.54, "highest_NQR_line_MHz": 1.65}}}, "structure": {"cell": {"a": 12.953, "b": 5.329, "c": 5.065}, "sites": [["Ga", "4b", 0.1195, 0.1704, 0], ["Ga", "4b", 0.2441, 0.681, 0.0185], ["Sn", "2a", 0, 0.6689, 0.3467], ["O", "2a", 0, 0.329, 0.1061], ["O", "4b", 0.1188, 0.8344, 0.0965], ["O", "4b", 0.1425, 0.1784, 0.651], ["O", "4b", 0.2253, 0.3591, 0.1608]], "relaxed_in": "r²SCAN", "starting_structure": "a calculated one from the Alexandria database"}, "ground_state": {"method": "r²SCAN", "program": "dft", "energy_above_hull_meV_per_atom": 95, "magnetic_order": "none"}, "notes_on_the_results": {"notes": ["By Löwdin's projections, Ga1's p orbital along the axis of Vzz holds 0.42 electrons, and the two across it 0.41 each on average; Ga2's p orbital along the axis of Vzz holds 0.42 electrons, and the two across it 0.41 each on average. These counts move charge from anions to cations, so they compare only between sites with like neighbours, and to about 0.03 electron. In our tests an imbalance of under 0.2 electron followed the gradient poorly.", "Where the asymmetry is near 1, Vzz's sign and axis say little."]}, "run_times": {"this_property": ["r²SCAN single point with electric field gradients (24 atoms, 100 k-points): 37 s on 4 vCPUs (AMD EPYC).", "r²SCAN single point (24 atoms, 100 k-points): 57 s on 4 vCPUs (AMD EPYC).", "Together these used 6.3 vCPU-minutes."]}}